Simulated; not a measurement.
{"formula": "K3CeY2S6", "space_group": "C2/m", "property": "effective masses", "method": {"name": "r²SCAN+rVV10 without spin–orbit coupling or phonons, as the bare bands' conductivity masses, averaged over each edge's carriers at 300 K", "program": "The DFT code and BoltzTraP2 26.3.1", "known_error": "We have no test on magnets or on bands as narrow as its holes', whose masses depend strongly on the functional, and whose real carriers often hop as small polarons."}, "notes": ["A carrier's mass is the harmonic mean over directions.", "The distance to the next band is the least at one k-point, among the states within 0.1 eV of the edge.", "A density-of-states mass is that of one band with both spins which would hold as many carriers.", "The moments are held in their order, which a real crystal may have lost at 300 K. Another order, even of nearly the same energy, can halve or double a heavy mass.", "Values are capped at 50 mₑ. A heavier mass is only rough, and the interpolation's noise can make it far too light.", "Coordinates of k are in the reciprocal axes of the conventional cell.", "The remaining notes are on the crystal's structure and ground state.", "r²SCAN leaves the 4f electron of trivalent Ce at the Fermi level, which can make an insulator a metal. A partly filled 4f shell has several states in r²SCAN, and a calculation can end in one that is up to 0.1 eV per atom above the lowest.", "Beside the open 4f shell of trivalent Ce, Eu or Yb, the gap in r²SCAN+rVV10 usually opens at the 4f levels, and was 4 to 8 times too narrow in our tests on five oxides.", "r²SCAN+rVV10 can choose the wrong magnetic order, or give one to a crystal that really has none."], "caution": "Some of these results are doubtful; see the notes after them.", "structure": {"cell": {"a": 7.086, "b": 12.272, "c": 7.638, "beta": 108.04}, "sites": [["K", "2a", 0, 0, 0], ["K", "4g", 0, 0.3351, 0], ["Ce", "2d", 0, 0.5, 0.5], ["Y", "4h", 0, 0.1669, 0.5], ["S", "4i", 0.2258, 0, 0.706], ["S", "8j", 0.2403, 0.3286, 0.7064]], "relaxed_in": "r²SCAN+rVV10", "starting_structure": "a calculated one from the Alexandria database"}, "values": {"electron_mass_mₑ": 0.76, "electron_masses_by_direction_mₑ": {"along b": 0.74, "at 7° from a": 0.75, "at 7° from the normal to the ab plane": 0.79}, "electron_density_of_states_mass_mₑ": 1.1, "effective_density_of_conduction_states_at_300_K_per_cm3": 2.9e+19, "conduction_bottom_at": "zone-boundary point k = (0, 1, 0)", "distance_to_the_next_conduction_band_of_its_spin_eV": 0.14, "distance_to_the_conduction_bottom_of_the_other_spin_eV": 0.06, "hole_mass_mₑ": "over 50", "hole_masses_by_direction_mₑ": {"at 9° from [10−1]": "over 50", "along b": "over 50", "at 14° from [101]": "over 50"}, "hole_density_of_states_mass_mₑ": 21, "effective_density_of_valence_states_at_300_K_per_cm3": 2.3e+21, "valence_top_at": "Γ", "distance_to_the_next_valence_band_of_its_spin_eV": 2.02, "distance_to_the_valence_top_of_the_other_spin_eV": 1.99}, "ground_state": {"method": "r²SCAN+rVV10", "program": "dft", "energy_above_hull_meV_per_atom": 4, "magnetic_order": "ferromagnetic", "kind_of_order_is_decided_in_this_method": false}, "notes_on_the_results": {"notes": ["The valence band comes within 0.02 eV of its top at the zone-boundary point k = (0, 1, 0) too.", "Holes, whose edge lies at Γ: 540 mₑ at 9° from [10−1], 800 along b and 1000 at 14° from [101], with a harmonic mean of 740. Their band comes within 0.02 eV of that edge at the zone-boundary point k = (0, 1, 0), where the gap counts as direct. Their density-of-states mass, that of one band with both spins which would hold as many carriers as all their valleys do, is 20.6 mₑ. At the edge's own wavevector, the next band of its spin lies 2.02 eV lower. Among the states within 0.1 eV of the edge, that vertical distance is no smaller. The other spin's edge lies about 1.99 eV lower.", "The gap of these bands, 0.76 eV, is well under HSE06's, 2.94, so their edges may be other states than the real ones, or have other shapes.", "The conduction band may be cerium's 4f, which r²SCAN misplaces.", "The remaining notes are on the crystal's structure and ground state.", "The magnetic order is undecided, since the lowest states are too close to rank with confidence. The spins lie 7.1 Å or more apart and hardly couple, so they would be paramagnetic at all but the lowest temperatures."]}, "run_times": {"this_property": ["r²SCAN+rVV10 single point with band energies, 6 runs (12 atoms, 162 k-points, spin-polarised): from 22 s (bands at 55 k-points) to 2.2 min (bands at 320 k-points) on 16 vCPUs (Intel Xeon), summing to 5.2 min.", "BoltzTraP2, band interpolation and Boltzmann transport (12 atoms, 9 bands, 573 irreducible k-points): 24 s on 4 vCPUs (Intel Xeon).", "Together these used 85 vCPU-minutes."]}}